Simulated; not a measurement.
{"material": "amorphous SiO₂/largely crystalline HfO₂ with an oxide layer of Pr", "family": "dipole layers between amorphous silica and largely crystalline hafnia", "design": {"dopant": "Pr", "codopant": null, "share": 50}, "added_cations_1e14_per_cm2": {"Pr": 7.26}, "method": "Learned potentials made this structure. NEP89 quenched the two films, and PET-MAD relaxed them, and then, with every mass set to 25 u, melted the middle of the stack at 5000 K, held it at 3200 K for 4.5 ps, cooled it to 1400 K in 9 ps and then to 100 K, and relaxed it. r²SCAN in our DFT code at 500 eV (PAW, Γ point, dipole correction) then relaxed it for up to 12 steps, towards 0.12 eV/Å. Atoms tagged 0 stayed where the potentials put them, and those tagged 2 moved as one body. The undoped stacks' and crystalline oxides' values were calculated beforehand in our DFT code, with the same PAW files. A threshold shift is the vacuum step of a blank, which is the same stack with a layer of HfO₂, less this stack's. The learned potential is poor for open 4f shells, so it melted La in place of Pr, and only the DFT relaxation tells the two apart. There Pr is trivalent, with its 4f electrons held in the core, so their levels are left out of the gap.", "check_against_measurements": "This method missed its check: for six elements, differences between mean shifts were 0.32 V off, where 0.25 was allowed and predicting no change gives 0.44. That supports a large change's direction, and not its size. The other quantities are unchecked. No measured shift was compared for Pr.", "limits": "There is no silicon channel, gate metal or fixed charge, and the layer was put at the interface by hand. The potentials have no explicit long-range electrostatics. PET-MAD's energies favour large dipoles more than r²SCAN's do, so it probably exaggerates differences between layers. The slab's free faces can set its gap. The melt's height is fixed by an assumed volume for each oxide, which the added thickness mostly repeats.", "note": "This is one small glass. Its step scatters from glass to glass by 0.6 to 1.2 V, depending on the layer, so only the mean of many is a prediction. A state's shares are as our DFT code divides it among the atoms, and another division would give other shares.", "caution": "Some of these results are doubtful; see the notes after them.", "zero_of_the_shifts": "The blank only adds HfO₂ to HfO₂, which should shift nothing, yet its vacuum step lies 0.26 ± 0.05 V from that of the stack with no layer, for an unknown cause. So the zero of these shifts is unsure by about that much, and those from the blank were mostly more negative than the measured ones.", "threshold_shift_of_all_cells_V": {"mean": -0.682, "standard_error": 0.071, "cells": 128, "mean_from_the_stack_with_no_layer": -0.417}, "r2SCAN": {"vacuum_step_hafnia_less_silica_eV": -0.663, "slab_gap_eV": 4.219, "highest_filled_state_shares": {"Si": 0.0, "O": 0.95, "Hf": 0.03, "Pr": 0.02}, "lowest_empty_state_shares": {"Si": 0.0, "O": 0.4, "Hf": 0.54, "Pr": 0.06}, "threshold_shift_V": -0.729, "largest_force_left_eV_per_angstrom": 0.502, "dopants": {"Pr": {"effective_coordination_number": 5.37, "oxygen_bond_angstrom": 2.411, "share_of_its_oxygens_on_Si": 0.3, "share_of_its_oxygens_on_Hf": 0.63}}, "Si_O_Si_bridges": 44, "oxygens_on_one_Si": 8, "O_O_bonds": 0}, "structure_from_the_learned_potentials": {"cell_angstrom": [10.5, 10.5, 29.0], "elements": "Si O O O O O O O O O Si Si O Si O O O O O Si O O Si Si Si O O Si O O O O O Si Si Si Si O O O Si O Si O O Si O Si O O O O O O O Si Si O O Si O Si Si O O Si O O O O O Si Hf Hf O Hf Hf O O O Hf O Hf O O O O O O O O O O O Hf Hf O O O O O O O O O O O Hf O O O Hf O Hf Hf O Hf O O Hf O Hf Hf O O Hf O O Hf O O Hf Hf O Hf O O O Hf O Hf O O Hf Pr O O O O Pr O Pr Pr Pr O Pr O O O Pr Pr O O O", "tags": "01001000000011111010000110011010001111010101011010101011001001100001111011121212221222222221112211222112122112121211121212221112211121211112122111111111111111111111", "positions_angstrom": [[1.001, 0.464, 6.112], [0.319, 0.218, 12.762], [0.733, 9.462, 5.486], [10.414, 1.648, 5.771], [1.204, 9.362, 9.74], [9.079, 9.995, 8.45], [3.467, 5.588, 7.325], [7.79, 6.24, 5.124], [2.524, 7.428, 5.499], [0.857, 7.606, 7.437], [3.625, 1.691, 6.576], [9.263, 5.832, 5.707], [2.238, 10.413, 14.342], [2.651, 8.946, 10.42], [7.82, 1.548, 14.653], [7.646, 4.008, 12.394], [8.158, 6.838, 11.022], [1.061, 4.887, 7.674], [2.463, 9.344, 12.017], [0.24, 6.236, 8.067], [2.949, 3.075, 7.063], [9.174, 3.035, 7.804], [0.988, 7.881, 5.835], [9.191, 5.735, 10.488], [4.036, 3.129, 10.505], [4.939, 6.402, 5.176], [7.831, 2.153, 5.746], [9.779, 1.0, 11.806], [10.434, 6.355, 9.641], [4.55, 7.909, 7.256], [4.656, 1.73, 10.005], [6.599, 3.22, 7.804], [0.977, 0.293, 7.718], [2.572, 4.368, 7.937], [6.74, 3.083, 11.415], [0.114, 10.353, 9.03], [9.254, 3.947, 12.792], [7.292, 9.104, 10.312], [10.41, 6.859, 5.114], [5.856, 7.502, 12.116], [3.802, 6.824, 6.291], [7.565, 2.497, 10.132], [9.294, 2.764, 6.18], [8.302, 4.775, 9.522], [5.089, 1.95, 5.908], [6.774, 7.647, 10.814], [3.132, 4.036, 9.453], [7.906, 3.385, 8.781], [3.292, 3.158, 11.902], [3.947, 0.714, 7.809], [2.886, 7.374, 10.38], [9.305, 6.053, 7.331], [10.21, 0.884, 10.246], [6.349, 5.993, 7.286], [9.914, 2.532, 12.312], [7.171, 0.846, 13.354], [7.565, 9.588, 8.78], [6.233, 4.165, 5.349], [0.588, 8.304, 13.829], [6.339, 5.727, 5.68], [6.504, 0.295, 8.554], [4.865, 0.409, 9.072], [1.393, 9.577, 13.229], [2.498, 0.951, 5.664], [7.126, 8.416, 7.761], [6.422, 2.822, 6.217], [9.533, 4.225, 5.455], [6.213, 1.918, 12.427], [5.814, 7.065, 9.594], [6.104, 10.216, 13.737], [4.043, 9.716, 9.862], [5.906, 7.376, 7.991], [5.266, 5.291, 19.389], [0.227, 0.31, 18.296], [9.425, 1.404, 17.082], [8.892, 7.092, 23.457], [7.023, 6.99, 17.279], [1.888, 8.346, 21.872], [6.011, 8.652, 17.455], [1.892, 0.372, 22.067], [3.641, 9.758, 22.356], [5.391, 8.346, 21.874], [8.771, 3.176, 19.669], [0.144, 5.942, 23.88], [3.641, 3.135, 23.827], [8.891, 5.62, 22.071], [0.141, 8.382, 23.829], [5.389, 3.096, 21.871], [7.137, 3.134, 23.827], [7.14, 8.385, 23.832], [3.642, 0.695, 23.881], [9.047, 9.606, 18.253], [5.44, 3.324, 18.503], [1.666, 1.219, 17.094], [3.641, 4.507, 22.356], [0.141, 9.757, 22.359], [0.059, 4.432, 20.18], [8.87, 6.937, 18.129], [0.142, 3.134, 23.825], [7.14, 0.695, 23.886], [1.892, 3.097, 21.871], [7.249, 9.31, 20.263], [0.188, 1.948, 19.513], [3.642, 5.944, 23.883], [0.638, 6.534, 16.503], [8.89, 8.346, 21.874], [5.393, 0.371, 22.067], [2.627, 9.886, 16.35], [8.976, 4.224, 17.944], [5.39, 5.621, 22.068], [3.534, 8.154, 15.908], [7.141, 9.757, 22.361], [2.304, 2.959, 15.035], [1.893, 7.092, 23.454], [5.398, 8.736, 19.549], [0.404, 9.701, 16.178], [10.109, 8.056, 15.615], [8.89, 0.37, 22.072], [1.916, 9.348, 18.21], [5.392, 1.842, 23.454], [6.518, 6.921, 19.366], [8.891, 1.843, 23.456], [5.39, 7.092, 23.457], [7.139, 5.946, 23.881], [3.646, 9.528, 20.338], [5.428, 1.915, 19.87], [0.158, 9.572, 20.215], [0.142, 0.695, 23.881], [1.892, 1.844, 23.454], [1.753, 4.359, 18.039], [5.196, 3.139, 15.245], [2.166, 8.183, 19.791], [7.14, 4.508, 22.356], [3.58, 4.498, 20.276], [0.142, 4.508, 22.355], [5.435, 0.241, 18.841], [7.479, 1.717, 19.402], [0.44, 7.05, 19.572], [9.067, 8.309, 19.739], [1.894, 5.622, 22.064], [1.849, 3.216, 19.774], [3.637, 8.386, 23.826], [8.89, 3.096, 21.872], [0.005, 5.548, 18.268], [5.66, 8.041, 14.466], [3.843, 7.14, 19.369], [8.158, 8.347, 15.777], [4.17, 0.586, 16.09], [3.351, 1.957, 19.474], [0.236, 1.914, 15.257], [7.114, 4.366, 20.257], [3.623, 2.612, 17.047], [3.093, 5.984, 16.041], [7.231, 3.876, 15.667], [5.463, 3.98, 10.853], [7.333, 0.244, 17.269], [6.844, 6.115, 15.444], [3.947, 6.332, 13.929], [5.225, 5.681, 17.421], [3.942, 1.792, 13.837], [3.943, 5.993, 11.766], [8.316, 0.452, 12.228], [9.895, 5.055, 11.783], [9.416, 4.053, 14.37]]}, "structure_after_r2SCAN": {"cell_angstrom": [10.5, 10.5, 29.0], "elements": "Si O O O O O O O O O Si Si O Si O O O O O Si O O Si Si Si O O Si O O O O O Si Si Si Si O O O Si O Si O O Si O Si O O O O O O O Si Si O O Si O Si Si O O Si O O O O O Si Hf Hf O Hf Hf O O O Hf O Hf O O O O O O O O O O O Hf Hf O O O O O O O O O O O Hf O O O Hf O Hf Hf O Hf O O Hf O Hf Hf O O Hf O O Hf O O Hf Hf O Hf O O O Hf O Hf O O Hf Pr O O O O Pr O Pr Pr Pr O Pr O O O Pr Pr O O O", "tags": "01001000000011111010000110011010001111010101011010101011001001100001111011121212221222222221112211222112122112121211121212221112211121211112122111111111111111111111", "positions_angstrom": [[1.001, 0.464, 6.112], [0.53, 0.367, 12.76], [0.733, 9.462, 5.486], [10.414, 1.648, 5.771], [1.228, 9.263, 9.655], [9.079, 9.995, 8.45], [3.467, 5.588, 7.325], [7.79, 6.24, 5.124], [2.524, 7.428, 5.499], [0.857, 7.606, 7.437], [3.625, 1.691, 6.576], [9.263, 5.832, 5.707], [2.627, 10.484, 14.074], [2.68, 8.842, 10.343], [7.936, 1.548, 14.656], [7.75, 4.083, 12.324], [8.175, 6.854, 10.999], [1.061, 4.887, 7.674], [2.467, 9.254, 11.903], [0.24, 6.236, 8.067], [2.949, 3.075, 7.063], [9.174, 3.035, 7.804], [0.988, 7.881, 5.835], [9.208, 5.758, 10.473], [4.135, 3.2, 10.442], [4.939, 6.402, 5.176], [7.831, 2.153, 5.746], [9.925, 1.03, 11.797], [10.433, 6.399, 9.623], [4.55, 7.909, 7.256], [4.65, 1.726, 10.026], [6.599, 3.22, 7.804], [0.977, 0.293, 7.718], [2.572, 4.368, 7.937], [6.856, 3.14, 11.362], [0.139, 10.292, 9.019], [9.354, 4.001, 12.72], [7.286, 9.112, 10.309], [10.41, 6.859, 5.114], [5.847, 7.503, 12.051], [3.802, 6.824, 6.291], [7.647, 2.462, 10.105], [9.294, 2.764, 6.18], [8.322, 4.774, 9.52], [5.089, 1.95, 5.908], [6.782, 7.636, 10.776], [3.184, 4.044, 9.408], [7.906, 3.385, 8.781], [3.428, 3.386, 11.85], [3.947, 0.714, 7.809], [2.952, 7.28, 10.298], [9.305, 6.053, 7.331], [10.308, 0.842, 10.232], [6.349, 5.993, 7.286], [9.993, 2.596, 12.195], [7.311, 0.885, 13.314], [7.565, 9.588, 8.78], [6.233, 4.165, 5.349], [0.771, 8.488, 13.958], [6.339, 5.727, 5.68], [6.504, 0.295, 8.554], [4.866, 0.402, 9.075], [1.554, 9.652, 13.185], [2.498, 0.951, 5.664], [7.126, 8.416, 7.761], [6.422, 2.822, 6.217], [9.533, 4.225, 5.455], [6.395, 1.958, 12.362], [5.839, 7.04, 9.57], [6.171, 10.321, 13.628], [4.062, 9.683, 9.822], [5.906, 7.376, 7.991], [5.81, 5.236, 18.972], [0.559, 0.494, 18.044], [9.611, 1.765, 17.22], [9.279, 7.188, 22.969], [7.415, 7.1, 16.855], [2.275, 8.442, 21.385], [6.318, 8.706, 17.007], [2.278, 0.467, 21.58], [4.028, 9.854, 21.869], [5.778, 8.442, 21.387], [9.224, 3.085, 19.104], [0.531, 6.038, 23.393], [4.028, 3.231, 23.34], [9.278, 5.715, 21.583], [0.528, 8.478, 23.342], [5.776, 3.191, 21.384], [7.524, 3.23, 23.339], [7.527, 8.48, 23.344], [4.029, 0.791, 23.393], [9.552, 9.624, 17.698], [5.967, 3.28, 17.94], [2.01, 1.546, 17.061], [4.028, 4.603, 21.868], [0.528, 9.853, 21.871], [0.437, 4.522, 19.71], [9.274, 7.132, 17.629], [0.528, 3.23, 23.338], [7.527, 0.791, 23.398], [2.278, 3.193, 21.384], [7.634, 9.377, 19.724], [0.575, 2.029, 19.367], [4.029, 6.04, 23.396], [1.043, 6.843, 16.354], [9.277, 8.442, 21.387], [5.78, 0.466, 21.579], [2.923, 10.244, 16.065], [9.274, 4.428, 17.53], [5.777, 5.717, 21.58], [3.898, 8.552, 15.74], [7.527, 9.853, 21.873], [2.466, 2.956, 14.722], [2.279, 7.187, 22.967], [5.728, 8.801, 19.057], [0.628, 10.327, 15.825], [10.33, 8.476, 15.817], [9.277, 0.466, 21.584], [2.051, 9.416, 17.755], [5.778, 1.938, 22.967], [6.853, 6.994, 18.934], [9.278, 1.938, 22.968], [5.777, 7.188, 22.969], [7.526, 6.041, 23.393], [3.978, 9.579, 19.839], [5.809, 1.964, 19.439], [0.466, 9.714, 19.779], [0.528, 0.79, 23.394], [2.279, 1.94, 22.967], [2.107, 4.534, 17.624], [5.349, 3.353, 14.808], [2.475, 8.285, 19.312], [7.526, 4.604, 21.868], [4.025, 4.611, 19.764], [0.529, 4.603, 21.868], [5.787, 0.272, 18.421], [7.814, 1.706, 19.205], [0.724, 7.16, 19.269], [9.428, 8.408, 19.308], [2.281, 5.718, 21.577], [2.222, 3.27, 19.313], [4.024, 8.481, 23.339], [9.277, 3.192, 21.385], [0.33, 5.662, 17.926], [5.798, 8.147, 14.327], [4.048, 7.278, 18.591], [8.414, 8.631, 15.472], [4.469, 0.902, 15.851], [3.777, 2.089, 19.073], [0.443, 2.164, 15.145], [7.506, 4.423, 19.771], [3.919, 2.96, 16.64], [3.343, 6.432, 16.16], [7.3, 4.048, 15.535], [5.593, 4.01, 10.747], [7.618, 0.332, 16.927], [7.218, 6.297, 15.032], [4.068, 6.479, 13.983], [5.757, 5.64, 16.994], [4.138, 1.838, 13.571], [3.967, 5.959, 11.873], [8.486, 0.444, 12.25], [9.991, 5.132, 11.751], [9.534, 4.072, 14.293]]}, "notes_on_the_results": {"known_limit": "Where our DFT code holds a lanthanide's 4f shell in the core, it uses pslibrary's PAW files with an added f projector. That projector was set by agreement with VASP, so a repeat in VASP isn't wholly independent. "}, "run_times": ["melt and quench of 2 cells with the learned potential PET-MAD, 64 runs (164 atoms): 1,977 to 4,476 s each on 4 vCPUs (AMD EPYC, Intel Xeon).", "r²SCAN relaxation in our DFT code, 128 runs (164 atoms): 141 to 1,120 s each on 16 vCPUs (AMD EPYC, Intel Xeon).", "HSE06 single point in our DFT code, 4 runs (164 atoms): 504 to 854 s each on 16 vCPUs (AMD EPYC, Intel Xeon)."]}